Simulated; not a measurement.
{"formula": "Ba2In5P5", "space_group": "Pnma", "property": "point defect", "of": {"defect": "Ba vacancy", "site": ["Ba", "4c", 0.0415, 0.25, 0.63]}, "method": {"name": "r²SCAN+rVV10 supercell at one k-point, searched from several starting structures in PBEsol, corrected for its size, and set against HSE06's band edges", "program": "VASP 6.6.1, with our DFT code for the band edges and the permittivity, and pydefect 0.10.1 for the correction"}, "notes": ["Charges from +2 to −2 were calculated, in a supercell of 144 atoms whose images lie 12.5 Å apart. There, at one mean-value k-point, away from Γ, VASP relaxed twelve defect structures with PBEsol, and then, with r²SCAN+rVV10, the best at each charge that the defect held. A relaxation stops, often at its first step in the second functional, once it is predicted to gain under 4 meV more in the first or 8 meV in the second, and that gain is counted. One that runs out of steps may have up to 50 meV left. The size correction (after Kumagai and Oba) uses a static permittivity of 18 to 22 by axis. Of two sites it is on the one that is lowest at a charge of 0, by 0.56 eV in PBEsol. Its other charges were started only there, and on another site its levels may differ.", "Two or more of the vacancy's holes can bond the anions around it in many ways, and the search began from few of those. In our tests on cations' vacancies a wider one lowered some states by over 1 eV, and changed the stable charges of 25 of 38, mostly by adding a positive one low in the gap. So at the charges that hold that many holes the energy may be too high, and a stable charge or a level may be missing or wrong. Whether a charge more positive than −1 is stable isn't known, since that turns on an energy that this method can't give."], "caution": "Some of these results are doubtful; see the notes after them.", "values": {"host_band_gap_eV": 0.86, "stable_charges": [-1, -2], "further_charges_may_be_stable": true, "transition_levels": [{"charges": "-1/-2", "above_valence_band_eV": null, "below_conduction_band_eV": null}], "formation_energy_with_fermi_level_at_valence_band_top_eV": {"-1": null, "-2": 1.54}, "formation_energy_with_fermi_level_in_mid_gap_eV": 0.68, "growth_for_these_energies": {"favours_the_defect": "most", "chemical_potentials_from_elements_at_0_K_eV": {"Ba": -2.46}, "in_equilibrium_with": ["solid InP from the Materials Project"]}, "opposite_growth": {"chemical_potentials_from_elements_at_0_K_eV": {"Ba": -2.38}, "in_equilibrium_with": ["solid BaIn₂P₂ from the Materials Project"], "adds_to_formation_energy_eV": 0.08}}, "structure": {"cell": {"a": 17.316, "b": 4.17, "c": 17.519}, "sites": [["Ba", "4c", 0.0196, 0.25, 0.1216], ["Ba", "4c", 0.0415, 0.25, 0.63], ["In", "4c", 0.1576, 0.25, 0.3102], ["In", "4c", 0.1717, 0.25, 0.9412], ["In", "4c", 0.2897, 0.25, 0.6258], ["In", "4c", 0.3134, 0.25, 0.2767], ["In", "4c", 0.3298, 0.25, 0.9725], ["P", "4c", 0.084, 0.25, 0.4412], ["P", "4c", 0.1046, 0.25, 0.8088], ["P", "4c", 0.3025, 0.25, 0.1249], ["P", "4c", 0.3849, 0.25, 0.5116], ["P", "4c", 0.3917, 0.25, 0.7353]], "relaxed_in": "r²SCAN+rVV10", "starting_structure": "a measured one from the Crystallography Open Database"}, "ground_state": {"method": "r²SCAN+rVV10", "program": "our DFT code", "energy_above_hull_meV_per_atom": 0, "magnetic_order": "none"}, "notes_on_the_results": {"notes": ["Aligned by the mean electrostatic potential, HSE06's valence-band top lies 0.15 eV below r²SCAN+rVV10's, and its conduction-band bottom 0.14 eV above r²SCAN+rVV10's, whose gap is 0.57 eV with the supercell's settings. Unless it is said below, a deep level stays put while those edges move, so its depth changes by that edge's shift.", "The level (−1/−2) isn't settled: at a charge of −1, its hole might trap itself in so polar a crystal, and no distortion that would trap it was calculated. It isn't known whether the defect can turn positive.", "At a charge of −2, its 7 nearest P (at first 3.26 to 3.51 Å away) move about 0.05 Å outwards.", "These further numbers aren't settled. With a calculated band mass of 0.74 free-electron masses, a hydrogen-like model would bind the hole at a charge of −1 by roughly 0.1 eV.", "These numbers aren't settled, and are only for information. With the Fermi level at the valence-band top, the formation energy came out at 1.41 eV or less at a charge of 0 and 1.44 eV or less at −1. A bound isn't a run's energy, but that of the next charge with a weakly bound carrier added.", "With the Fermi level less than 0.09 eV below the conduction-band bottom its energy is below zero, so it would form until it had pushed the Fermi level back.", "The remaining notes are on the crystal's structure and ground state.", "At its size, the gap in r²SCAN+rVV10 is typically 20 to 40% too narrow, by our tests, and can be under half the real one."], "on_the_method": {"known_error": "This sort of defect wasn't checked systematically, but donors' levels deeper than 0.1 eV were 0.4 eV from measured ones on average, and anion vacancies' 0.6 eV; formation energies were 0.5 eV off for Schottky and Frenkel pairs, nearly all in halides, and a like calculation of neutral oxygen vacancies was 0.8 eV off."}}, "run_times": {"this_property": ["Our DFT code, r²SCAN single point (48 atoms, 8 k-points): 37 s on 4 vCPUs (AMD EPYC).", "Our DFT code, r²SCAN single point (48 atoms, 40 k-points): 25 s on 16 vCPUs (AMD EPYC).", "Our DFT code, r²SCAN single point with band energies, 2 runs (48 atoms, 24 k-points): 30 s (bands at 5 k-points) and 77 s (bands at 68 k-points) on 16 vCPUs (AMD EPYC).", "Our DFT code, HSE06 single point with band energies (48 atoms, 5 k-points, bands at 1 k-point): 4.8 min on 32 vCPUs (AMD EPYC).", "Our DFT code, r²SCAN single point with band energies (48 atoms, 24 k-points, bands at 4 k-points): 43 s on 4 vCPUs (Intel Xeon 6975P-C).", "Our DFT code, r²SCAN DFPT Γ-point phonons, permittivity and Born charges with their ground state (48 atoms, 40 k-points, further k-points of its own for the field's response): 27 min on 16 vCPUs (AMD EPYC).", "pydefect, finite-size charge corrections, 9 runs: 2 to 4 s each on 4 vCPUs, summing to 25 s.", "Its runs, timed or not, include those on the perfect crystal, and any on an element, but not those behind its hull of competing phases."]}}